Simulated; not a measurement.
{"formula": "DyWO4Br", "space_group": "P-1", "property": "dielectric response", "method": {"name": "r²SCAN perturbation theory, at 0 K", "program": "our DFT code", "known_error": "In our tests against measurements, in r²SCAN, electronic permittivities under 5, in transition metals' compounds, were typically 10% off (4 crystals), and static ones under 20 were 4% off (85, mostly measured at room temperature); in oxides with 4f in the core, three electronic ones were within 7% and four static ones under 30 were 1 to 22% off."}, "notes": ["The indices and the reflectance, at normal incidence, hold well below the gap and above the vibrations, and the polarisability is by Clausius and Mossotti's relation. A single permittivity is a mean over directions, and the single index and the reflectance follow from the mean electronic permittivity. The principal indices are listed lowest first, and the birefringence is their spread.", "Tensors have x along a and y in the plane of a and b, and a Born tensor is that of the atom at its site's listed position, with a row for each direction of the field. An element's sites are numbered in the structure's order.", "The listed frequencies are harmonic, at Γ and transverse, with each degenerate set given once. Stability away from Γ wasn't calculated.", "The values leave out spin–orbit coupling.", "The remaining notes are on the crystal's structure and ground state.", "Dy is calculated as trivalent, with its 4f electrons held in the core, so their moment and levels are left out. Its PAW file is pslibrary's, regenerated with an added f projector that was set by agreement with VASP.", "The gap in r²SCAN is usually too narrow, but the 4f levels that are left out, above all Pr's and Tb's, can really lie inside a wide gap, and make the real one narrower still.", "The ground state's values with spin–orbit coupling are our DFT code's without it, plus the changes that VASP finds in r²SCAN, since our DFT code can't add it with our PAW files that hold 4f electrons in the core."], "values": {"static_permittivity": 9.47, "electronic_permittivity": 3.62, "ionic_permittivity": 5.86, "refractive_index": 1.9, "principal_refractive_indices": [1.853, 1.903, 1.946], "birefringence": 0.093, "reflectance_below_the_gap": 0.097, "electronic_polarisability_Å3_per_formula_unit": 13.9, "static_permittivity_tensor": [[9.05, -0.6, -0.15], [-0.6, 9.26, -0.25], [-0.15, -0.25, 10.1]], "electronic_permittivity_tensor": [[3.63, 0.03, 0.04], [0.03, 3.44, 0.03], [0.04, 0.03, 3.77]], "born_charges_e": [{"site": "Dy1", "mean": 4.75, "tensor": [[4.41, 0.04, -0.05], [0.1, 4.55, 0.17], [-0.01, 0.03, 5.29]]}, {"site": "Dy2", "mean": 4.36, "tensor": [[4.52, 0.04, 0.02], [0.22, 4.23, 0.17], [0.16, 0.04, 4.33]]}, {"site": "W1", "mean": 4.48, "tensor": [[4.75, 0.09, 0.47], [0, 4.23, -0.01], [0.05, 0.2, 4.48]]}, {"site": "W2", "mean": 4.65, "tensor": [[4.65, 0.08, 0.18], [0.05, 4.69, -0.05], [0.69, 0.05, 4.62]]}, {"site": "O1", "mean": -2.16, "tensor": [[-2.28, 0.64, 0.62], [0.81, -2.81, -0.52], [0.65, -0.43, -1.4]]}, {"site": "O2", "mean": -1.9, "tensor": [[-1.14, -0.44, 0.33], [-0.59, -3.36, 0.75], [0.32, 0.6, -1.19]]}, {"site": "O3", "mean": -2.26, "tensor": [[-2.34, 0.75, 0.73], [0.98, -2.96, -0.66], [0.77, -0.6, -1.46]]}, {"site": "O4", "mean": -1.84, "tensor": [[-1.06, -0.02, -0.52], [-0.01, -0.82, -0.11], [-0.41, -0.1, -3.64]]}, {"site": "O5", "mean": -1.98, "tensor": [[-1.17, 0, 0.08], [-0.08, -0.9, -0.34], [-0.11, -0.44, -3.85]]}, {"site": "O6", "mean": -1.9, "tensor": [[-0.93, -0.53, 0.16], [-0.73, -3.62, 0.96], [0.14, 0.9, -1.16]]}, {"site": "O7", "mean": -1.88, "tensor": [[-3.54, -0.34, -0.99], [-0.46, -0.83, -0.09], [-1.19, -0.08, -1.28]]}, {"site": "O8", "mean": -2.0, "tensor": [[-3.86, -0.31, -1.19], [-0.31, -0.8, -0.18], [-1.27, -0.16, -1.33]]}, {"site": "Br1", "mean": -1.16, "tensor": [[-1.06, -0.01, -0.08], [0.04, -0.83, -0.01], [-0.01, 0.06, -1.6]]}, {"site": "Br2", "mean": -1.16, "tensor": [[-0.95, -0.01, 0.22], [-0.02, -0.75, -0.09], [0.2, -0.07, -1.79]]}], "infrared_active_frequencies_cm-1": [31, 54, 70, 77, 79, 94, 99, 108, 116, 126, 133, 139, 147, 162, 166, 173, 191, 205, 223, 229, 241, 268, 287, 297, 315, 322, 334, 344, 354, 395, 409, 745, 796, 840, 856, 878, 938, 985, 989], "permittivity_that_each_adds": [0.52, 0.35, 0.07, 0.06, 0.04, 0.09, 0.06, 0.01, 0.19, 0.71, 0.45, 0.76, 0.08, 0.34, 0.33, 0.04, 0.17, 0.06, 0.15, 0.02, 0.01, 0.05, 0.08, 0.01, 0.06, 0.04, 0.04, 0.03, 0.05, 0.03, 0.14, 0.3, 0.03, 0.22, 0.01, 0.21, 0.01, 0.01, 0.01], "other_optical_frequencies_cm-1": [42, 43, 50, 55, 60, 77, 88, 92, 101, 104, 113, 117, 126, 139, 142, 143, 157, 161, 173, 192, 210, 219, 227, 233, 281, 290, 319, 325, 331, 340, 352, 379, 390, 415, 750, 790, 828, 848, 859, 897, 985, 997], "highest_polar_longitudinal_frequency_cm-1": 1000}, "structure": {"cell": {"a": 6.946, "b": 7.236, "c": 10.87, "alpha": 102.79, "beta": 108.23, "gamma": 94.82}, "sites": [["Dy", "2i", 0.1227, 0.3372, 0.2346], ["Dy", "2i", 0.1653, 0.1045, 0.732], ["W", "2i", 0.2251, 0.8165, 0.1328], ["W", "2i", 0.2679, 0.5865, 0.6253], ["O", "2i", 0.0925, 0.0095, 0.1836], ["O", "2i", 0.1453, 0.6311, 0.198], ["O", "2i", 0.157, 0.7806, 0.7025], ["O", "2i", 0.1539, 0.7364, 0.9571], ["O", "2i", 0.1612, 0.5031, 0.4474], ["O", "2i", 0.2285, 0.3964, 0.697], ["O", "2i", 0.4657, 0.3471, 0.3334], ["O", "2i", 0.5062, 0.1124, 0.796], ["Br", "2i", 0.2367, 0.9911, 0.4787], ["Br", "2i", 0.3136, 0.2796, 0.0181]], "relaxed_in": "r²SCAN", "starting_structure": "a calculated one from the Materials Project"}, "ground_state": {"method": "r²SCAN", "program": "our DFT code", "energy_above_hull_meV_per_atom": 0, "magnetic_order_without_4f_moments": "none"}, "notes_on_the_results": {"notes": ["Of the 5.86 that the ions add to the mean permittivity, 0.76 comes from the vibration at 139 cm⁻¹ (kinetic energy 46% Br, 36% Dy and 12% O), 0.71 from that at 126 cm⁻¹ (35% Br, 34% Dy, 16% O and 15% W) and 0.52 from that at 31 cm⁻¹ (71% Br, 12% Dy and 12% O). The polar vibrations' mean frequency, weighted by what each adds and taken over inverse squares, is 82 cm⁻¹.", "The lowest optical vibration's kinetic energy is 71% Br, 12% Dy and 12% O, and the highest one's 100% O.", "The structure's symmetry forbids piezoelectricity."]}, "run_times": {"this_property": ["Our DFT code, r²SCAN DFPT Γ-point phonons, permittivity and Born charges with their ground state (28 atoms, 24 k-points, 288-point k-mesh for the field's response in a reduced basis): 51 min on 16 vCPUs (Intel Xeon)."]}}